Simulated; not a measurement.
{"formula": "WSe6ICl6", "space_group": "P-1", "property": "effective masses", "method": {"name": "r²SCAN+U+rVV10 without spin–orbit coupling or phonons, as the bare bands' conductivity masses, averaged over each edge's carriers at 300 K", "program": "The DFT code and BoltzTraP2 26.3.1", "known_error": "We have no test on magnets, whose masses depend strongly on the functional and the U."}, "notes": ["A carrier's mass is the harmonic mean over directions.", "The distance to the next band is the least at one k-point, among the states within 0.1 eV of the edge.", "A density-of-states mass is that of one band with both spins which would hold as many carriers.", "Spin–orbit coupling on its heavy atoms can change the masses markedly.", "The moments are held in their order, which a real crystal may have lost at 300 K. Another order, even of nearly the same energy, can halve or double a heavy mass.", "These masses can depend strongly on the U, and with the same U two codes differed by a quarter in one of our tests. Real carriers in such a crystal may hop as small polarons, which are left out.", "Coordinates of k are in the reciprocal axes of the conventional cell.", "The remaining notes are on the crystal's structure and ground state.", "The magnetic orders were compared without spin–orbit coupling, which is strong on W, and can change which is lowest.", "r²SCAN+U+rVV10 can choose the wrong magnetic order, or give one to a crystal that really has none.", "A U can give moments to a compound with one d electron that really has none, as it does the metal SrVO₃, and VO₂, whose ions really pair."], "caution": "Some of these results are doubtful; see the notes after them.", "values": {"electron_mass_mₑ": 2.5, "electron_masses_by_direction_mₑ": {"at 9° from a": 1.4, "at 7° from the normal to the ac plane": 3.1, "at 10° from the normal to the ab plane": 5.9}, "electron_density_of_states_mass_mₑ": 2.1, "effective_density_of_conduction_states_at_300_K_per_cm3": 7.4e+19, "conduction_bottom_at": "Γ", "distance_to_the_next_conduction_band_of_its_spin_eV": 0.06, "distance_to_the_conduction_bottom_of_the_other_spin_eV": 0.3, "hole_mass_mₑ": 2.6, "hole_masses_by_direction_mₑ": {"at 19° from the normal to the ab plane": 1.6, "at 20° from [110]": 2.4, "at 8° from [1−10]": 9.1}, "hole_density_of_states_mass_mₑ": 3.5, "effective_density_of_valence_states_at_300_K_per_cm3": 1.6e+20, "valence_top_at": "near k = (0.26, 0.29, −0.49)", "distance_to_the_next_valence_band_of_its_spin_eV": 0.14, "distance_to_the_valence_top_of_the_other_spin_eV": 0.06}, "structure": {"cell": {"a": 6.666, "b": 7.407, "c": 8.014, "alpha": 92.51, "beta": 98.06, "gamma": 95.83}, "sites": [["W", "1a", 0, 0, 0], ["Se", "2i", 0.3533, 0.7215, 0.6235], ["Se", "2i", 0.4366, 0.4822, 0.2274], ["Se", "2i", 0.4762, 0.2449, 0.62], ["I", "1g", 0, 0.5, 0.5], ["Cl", "2i", 0.0841, 0.0131, 0.2939], ["Cl", "2i", 0.1244, 0.7181, 0.983], ["Cl", "2i", 0.3237, 0.1439, 0.9735]], "relaxed_in": "r²SCAN+U+rVV10 (U = 3 eV on W)", "starting_structure": "a calculated one from the Materials Project"}, "ground_state": {"method": "r²SCAN+U+rVV10", "program": "dft", "energy_above_hull_meV_per_atom": 0, "magnetic_order": "ferromagnetic", "kind_of_order_is_decided_in_this_method": false}, "notes_on_the_results": {"notes": ["HSE06 puts the valence top at zone-boundary point k = (0.5, 0, −0.5), so the holes' masses may differ from these.", "The remaining notes are on the crystal's structure and ground state.", "The magnetic order is undecided, since the lowest states are too close to rank with confidence.", "The gap depends on the order: in r²SCAN+U+rVV10 and on the same k-points, another state, with opposed spins and no net moment, has a gap that is 0.17 eV wider.", "The gap in r²SCAN+U+rVV10 may be too narrow, but a U on Mo or W can also open a gap in a crystal that is really a metal."]}, "run_times": {"this_property": ["r²SCAN+U+rVV10 single point with band energies, 6 runs (14 atoms, 120 k-points, spin-polarised): from 25 s (bands at 2 k-points) to 65 s (bands at 320 k-points) on 16 vCPUs (AMD EPYC), summing to 5.4 min.", "BoltzTraP2, band interpolation and Boltzmann transport (14 atoms, 8 bands, 603 irreducible k-points): 6 s on 4 vCPUs (AMD EPYC).", "Together these used 87 vCPU-minutes."]}}